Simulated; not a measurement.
{"material": "amorphous SiO₂/largely crystalline HfO₂ with an oxide layer of Ta, at 3.6×10¹⁴ cations/cm²", "family": "thinner and thicker dipole layers between amorphous silica and largely crystalline hafnia", "design": {"dopant": "Ta", "codopant": null, "share": 50, "cations": 4}, "added_cations_1e14_per_cm2": {"Ta": 3.63}, "method": "Learned potentials made this structure. NEP89 quenched the two films, and PET-MAD relaxed them, and then, with every mass set to 25 u, melted the middle of the stack at 5000 K, held it at 3200 K for 4.5 ps, cooled it to 1400 K in 9 ps and then to 100 K, and relaxed it. r²SCAN at 500 eV (PAW, Γ point, dipole correction) then relaxed it for up to 12 steps, towards 0.12 eV/Å. Atoms tagged 0 stayed where the potentials put them, and those tagged 2 moved as one body. The undoped stacks' and crystalline oxides' values were calculated beforehand in the DFT code, with the same PAW files. A threshold shift is the vacuum step of a blank, which is the same stack with a layer of HfO₂, less this stack's. The blank's layer has as many cations as this one. What HSE06 adds to the blank is taken from a blank with eight. No cell was tested for whether bonds still join the silica to the hafnia.", "check_against_measurements": "At this dose the method failed its check. With La, Al and Y, mean shifts from the blank were 0.165 V off, where predicting no shift gives 0.166, though the three came out in the measured order. From the stack with no layer, which wasn't the check's zero, they were 0.05 V off. The measured values were interpolated or scaled from other doses, and the other elements and quantities are unchecked at this one. Measured with Ta alone, in other stacks: about +0.1 V from a cap of unknown dose (Sato et al., VLSI Symposium 2008).", "limits": "There is no silicon channel, gate metal or fixed charge, and the layer was put at the interface by hand. The potentials have no explicit long-range electrostatics. PET-MAD's energies favour large dipoles more than r²SCAN's do, so it probably exaggerates differences between layers. The slab's free faces can set its gap. The melt's height is fixed by an assumed volume for each oxide, which the added thickness mostly repeats.", "note": "This is one small glass. Its step scatters from glass to glass by 0.6 to 1.2 V, depending on the layer, so only the mean of many is a prediction. A state's shares are as the DFT code divides it among the atoms, and another division would give other shares.", "zero_of_the_shifts": "The blank only adds HfO₂ to HfO₂, which should shift nothing, yet its vacuum step lies 0.21 ± 0.05 V from that of the stack with no layer, for an unknown cause. So the zero of these shifts is unsure by about that much, and those from the blank were mostly more negative than the measured ones.", "threshold_shift_of_all_cells_V": {"mean": -0.264, "standard_error": 0.068, "cells": 128, "mean_from_the_stack_with_no_layer": -0.051}, "r2SCAN": {"vacuum_step_hafnia_less_silica_eV": -0.882, "slab_gap_eV": 3.877, "highest_filled_state_shares": {"O": 0.95, "Si": 0.0, "Hf": 0.05, "Ta": 0.0}, "lowest_empty_state_shares": {"O": 0.35, "Si": 0.0, "Hf": 0.07, "Ta": 0.57}, "threshold_shift_V": -0.037, "largest_force_left_eV_per_angstrom": 0.115, "dopants": {"Ta": {"effective_coordination_number": 4.78, "oxygen_bond_angstrom": 1.926, "share_of_its_oxygens_on_Si": 0.11, "share_of_its_oxygens_on_Hf": 0.83}}, "Si_O_Si_bridges": 45, "oxygens_on_one_Si": 6, "O_O_bonds": 0}, "structure_from_the_learned_potentials": {"cell_angstrom": [10.5, 10.5, 28.0], "elements": "O Si O Si O O O O O O Si O Si O O O O Si O Si O O O Si O O Si O O O O Si Si Si O O Si O Si O O O O O O O Si Si Si O Si O Si Si O Si O O O O Si O Si Si O O O O O O Si O O Hf O O Hf Hf Hf Hf O Hf O O Hf O Hf Hf Hf Hf O Hf O O O Hf O O Hf Hf O O O O O O O O O O O Hf Hf O O O O O Hf O Hf Hf O Hf Hf O O O Hf O O O O O O O Hf O O O O O O O O Ta O O O Ta O O O O Ta O Ta O", "tags": "01110011101001001010010001100110000011100011000111010000011110111111101121121222211212222111122112211222212212121121222121121112222112111112121111111111111111", "positions_angstrom": [[3.092, 1.121, 7.557], [0.019, 8.369, 11.584], [5.519, 6.073, 9.503], [5.6, 9.262, 10.786], [2.183, 6.984, 5.766], [3.866, 6.94, 7.806], [1.865, 2.24, 9.546], [10.254, 7.774, 10.118], [9.709, 10.251, 14.398], [9.058, 6.115, 8.475], [2.532, 9.89, 10.819], [5.565, 9.463, 7.399], [1.804, 0.98, 8.522], [0.41, 5.174, 10.111], [3.583, 2.873, 5.743], [0.832, 9.074, 6.404], [7.171, 1.82, 10.215], [8.568, 6.41, 6.965], [1.783, 10.129, 9.41], [7.041, 9.083, 7.96], [3.903, 4.361, 8.04], [10.018, 7.21, 12.623], [1.005, 6.893, 8.077], [4.42, 4.039, 6.526], [9.868, 6.897, 6.075], [4.021, 9.393, 10.398], [6.872, 1.482, 11.769], [9.535, 0.22, 5.396], [8.294, 2.97, 8.025], [1.639, 1.157, 14.636], [5.972, 0.119, 11.641], [8.001, 0.454, 5.929], [0.483, 0.132, 6.131], [3.167, 1.306, 5.952], [6.786, 10.088, 5.191], [8.024, 4.979, 6.342], [3.668, 5.038, 11.7], [7.583, 6.372, 11.627], [8.814, 6.058, 12.672], [7.524, 7.674, 7.206], [7.779, 2.079, 5.75], [0.487, 0.898, 7.578], [6.692, 9.001, 9.586], [9.489, 4.65, 12.239], [7.997, 10.326, 7.458], [5.934, 3.531, 6.732], [3.774, 6.914, 6.162], [8.052, 3.037, 9.616], [2.285, 2.379, 11.115], [1.606, 8.851, 11.699], [7.532, 3.424, 6.674], [5.287, 5.151, 11.861], [3.947, 5.738, 8.913], [5.308, 9.598, 5.802], [4.627, 8.132, 5.45], [0.841, 7.464, 6.554], [4.285, 0.281, 5.384], [7.281, 4.351, 10.105], [5.563, 8.242, 12.06], [9.569, 9.64, 11.83], [8.776, 10.257, 13.112], [4.343, 5.45, 5.698], [10.455, 6.451, 9.225], [6.42, 5.542, 10.77], [9.532, 2.935, 10.234], [5.721, 4.226, 15.526], [1.019, 3.099, 11.87], [3.11, 5.727, 10.283], [8.248, 1.184, 12.576], [1.712, 0.873, 5.319], [10.38, 3.983, 11.098], [3.471, 3.429, 11.37], [3.707, 3.053, 20.802], [9.832, 5.212, 15.594], [7.165, 6.585, 17.248], [8.907, 8.3, 22.757], [3.379, 6.511, 18.492], [10.204, 3.048, 22.385], [2.293, 8.301, 21.284], [4.956, 3.049, 22.386], [6.428, 10.049, 20.995], [2.188, 2.961, 18.555], [6.094, 2.56, 12.661], [8.956, 6.548, 20.799], [9.286, 9.817, 18.73], [8.907, 1.302, 22.757], [10.204, 6.548, 22.385], [10.205, 10.048, 22.386], [7.541, 1.299, 21.281], [2.555, 6.757, 14.678], [2.532, 8.336, 19.146], [6.282, 4.61, 17.393], [5.964, 8.578, 15.56], [8.956, 10.048, 20.8], [3.658, 8.302, 22.76], [5.223, 2.691, 14.413], [1.388, 8.468, 15.008], [3.658, 4.805, 22.761], [2.292, 4.802, 21.285], [9.061, 3.207, 18.666], [8.498, 5.838, 14.232], [0.848, 4.799, 22.807], [3.658, 1.302, 22.759], [8.908, 4.8, 22.758], [1.179, 6.551, 20.996], [9.698, 7.137, 16.456], [8.958, 3.049, 20.798], [6.101, 8.298, 22.805], [9.792, 4.908, 17.661], [6.429, 3.048, 20.996], [2.994, 5.778, 12.944], [4.955, 10.048, 22.386], [10.09, 9.051, 15.901], [10.172, 8.088, 18.946], [6.1, 1.298, 22.808], [5.363, 2.683, 17.999], [1.179, 3.049, 20.998], [1.179, 10.051, 20.997], [7.542, 4.799, 21.281], [0.336, 2.454, 18.496], [2.291, 1.3, 21.285], [8.955, 6.615, 18.511], [0.159, 10.186, 17.345], [7.541, 8.299, 21.282], [3.699, 9.882, 18.629], [2.231, 4.889, 19.142], [4.875, 8.05, 18.25], [3.707, 10.05, 20.801], [4.955, 6.548, 22.385], [6.428, 6.548, 20.994], [3.708, 6.552, 20.801], [7.758, 4.815, 19.158], [8.036, 1.265, 18.957], [0.85, 8.299, 22.809], [10.251, 3.254, 15.236], [2.724, 1.142, 19.156], [2.768, 10.042, 14.905], [6.222, 1.385, 15.636], [1.178, 5.263, 14.889], [0.85, 1.298, 22.809], [4.885, 5.288, 18.479], [6.1, 4.798, 22.807], [5.744, 10.319, 18.059], [4.549, 0.277, 14.026], [7.795, 3.061, 17.113], [1.616, 2.995, 14.959], [2.395, 3.083, 16.624], [3.815, 8.34, 14.131], [2.604, 0.843, 11.608], [6.504, 8.418, 17.362], [3.33, 3.204, 14.099], [8.163, 9.549, 16.975], [3.236, 10.156, 16.728], [7.642, 8.34, 19.106], [5.577, 9.197, 13.761], [7.462, 9.407, 13.561], [6.574, 1.47, 17.451], [3.122, 6.511, 16.516]]}, "structure_after_r2SCAN": {"cell_angstrom": [10.5, 10.5, 28.0], "elements": "O Si O Si O O O O O O Si O Si O O O O Si O Si O O O Si O O Si O O O O Si Si Si O O Si O Si O O O O O O O Si Si Si O Si O Si Si O Si O O O O Si O Si Si O O O O O O Si O O Hf O O Hf Hf Hf Hf O Hf O O Hf O Hf Hf Hf Hf O Hf O O O Hf O O Hf Hf O O O O O O O O O O O Hf Hf O O O O O Hf O Hf Hf O Hf Hf O O O Hf O O O O O O O Hf O O O O O O O O Ta O O O Ta O O O O Ta O Ta O", "tags": "01110011101001001010010001100110000011100011000111010000011110111111101121121222211212222111122112211222212212121121222121121112222112111112121111111111111111", "positions_angstrom": [[3.092, 1.121, 7.557], [0.006, 8.321, 11.596], [5.533, 6.031, 9.479], [5.552, 9.153, 10.726], [2.183, 6.984, 5.766], [3.866, 6.94, 7.806], [1.839, 2.236, 9.53], [10.3, 7.642, 10.168], [9.639, 10.029, 14.32], [9.058, 6.115, 8.475], [2.519, 9.84, 10.78], [5.565, 9.463, 7.399], [1.804, 0.98, 8.522], [0.45, 5.041, 9.992], [3.583, 2.873, 5.743], [0.832, 9.074, 6.404], [7.164, 1.727, 10.158], [8.568, 6.41, 6.965], [1.767, 10.111, 9.383], [7.041, 9.083, 7.96], [3.903, 4.361, 8.04], [9.977, 7.206, 12.678], [1.005, 6.893, 8.077], [4.42, 4.039, 6.526], [9.868, 6.897, 6.075], [3.974, 9.277, 10.335], [6.821, 1.355, 11.697], [9.535, 0.22, 5.396], [8.294, 2.97, 8.025], [1.589, 0.864, 14.448], [5.91, 0.013, 11.546], [8.001, 0.454, 5.929], [0.483, 0.132, 6.131], [3.167, 1.306, 5.952], [6.786, 10.088, 5.191], [8.024, 4.979, 6.342], [3.698, 4.947, 11.64], [7.61, 6.324, 11.568], [8.816, 6.006, 12.631], [7.524, 7.674, 7.206], [7.779, 2.079, 5.75], [0.487, 0.898, 7.578], [6.685, 8.926, 9.562], [9.582, 4.655, 12.172], [7.997, 10.326, 7.458], [5.934, 3.531, 6.732], [3.774, 6.914, 6.162], [8.049, 2.965, 9.617], [2.326, 2.33, 11.08], [1.584, 8.844, 11.707], [7.532, 3.424, 6.674], [5.303, 5.108, 11.837], [3.947, 5.738, 8.913], [5.308, 9.598, 5.802], [4.627, 8.132, 5.45], [0.841, 7.464, 6.554], [4.285, 0.281, 5.384], [7.276, 4.273, 10.112], [5.511, 8.083, 11.953], [9.518, 9.574, 11.737], [8.699, 10.114, 13.043], [4.343, 5.45, 5.698], [10.477, 6.375, 9.207], [6.432, 5.492, 10.744], [9.516, 2.847, 10.268], [5.673, 3.86, 15.419], [1.065, 3.044, 11.854], [3.119, 5.721, 10.28], [8.164, 1.056, 12.553], [1.712, 0.873, 5.319], [10.426, 3.91, 11.048], [3.536, 3.362, 11.241], [3.687, 2.619, 20.642], [9.775, 4.879, 15.457], [7.141, 6.168, 17.098], [8.887, 7.865, 22.596], [3.352, 6.084, 18.375], [10.184, 2.614, 22.225], [2.273, 7.867, 21.124], [4.936, 2.615, 22.226], [6.408, 9.615, 20.834], [2.164, 2.529, 18.401], [6.01, 2.425, 12.568], [8.936, 6.114, 20.639], [9.262, 9.408, 18.583], [8.887, 0.867, 22.596], [10.184, 6.114, 22.224], [10.185, 9.614, 22.225], [7.521, 0.864, 21.121], [2.486, 6.481, 14.616], [2.504, 7.919, 18.987], [6.266, 4.212, 17.276], [5.944, 8.196, 15.425], [8.936, 9.613, 20.639], [3.638, 7.867, 22.6], [5.138, 2.356, 14.309], [1.318, 8.171, 14.877], [3.638, 4.371, 22.601], [2.272, 4.368, 21.125], [9.035, 2.782, 18.505], [8.448, 5.682, 14.155], [0.828, 4.365, 22.647], [3.638, 0.868, 22.599], [8.887, 4.366, 22.597], [1.159, 6.116, 20.836], [9.698, 6.774, 16.369], [8.938, 2.615, 20.638], [6.081, 7.864, 22.645], [9.756, 4.496, 17.499], [6.409, 2.614, 20.836], [2.946, 5.56, 12.891], [4.935, 9.614, 22.226], [9.983, 8.694, 15.731], [10.135, 7.691, 18.856], [6.08, 0.864, 22.647], [5.322, 2.245, 17.829], [1.158, 2.615, 20.837], [1.159, 9.617, 20.836], [7.522, 4.364, 21.121], [0.307, 2.034, 18.33], [2.271, 0.866, 21.125], [8.949, 6.213, 18.375], [0.123, 9.762, 17.179], [7.521, 7.865, 21.122], [3.672, 9.461, 18.474], [2.2, 4.455, 18.983], [4.845, 7.63, 18.121], [3.687, 9.616, 20.641], [4.935, 6.114, 22.225], [6.408, 6.114, 20.834], [3.687, 6.118, 20.641], [7.735, 4.39, 19.001], [8.006, 0.843, 18.795], [0.829, 7.865, 22.649], [10.184, 2.937, 15.038], [2.689, 0.712, 19.004], [2.68, 9.739, 14.776], [6.212, 1.001, 15.451], [1.128, 4.96, 14.797], [0.829, 0.864, 22.649], [4.861, 4.864, 18.354], [6.08, 4.364, 22.647], [5.719, 9.896, 17.887], [4.458, 0.012, 13.915], [7.76, 2.642, 16.959], [1.557, 2.695, 14.794], [2.331, 2.706, 16.468], [3.764, 8.059, 14.047], [2.657, 0.796, 11.543], [6.468, 7.997, 17.231], [3.272, 2.929, 13.943], [8.126, 9.137, 16.825], [3.181, 9.825, 16.59], [7.619, 7.922, 18.948], [5.512, 8.944, 13.697], [7.392, 9.232, 13.444], [6.552, 1.057, 17.269], [3.107, 6.148, 16.405]]}, "run_times": ["melt and quench of 2 cells with the learned potential PET-MAD, 64 runs (158 atoms): 1,997 to 5,531 s each on 4 vCPUs (AMD EPYC, Intel Xeon).", "r²SCAN relaxation, 128 runs (158 atoms): 118 to 1,079 s each on 16 vCPUs (AMD EPYC, Intel Xeon).", "HSE06 single point, 4 runs (158 atoms): 459 to 984 s each on 16 vCPUs (AMD EPYC, Intel Xeon)."]}